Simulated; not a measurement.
{"formula": "Co3Ga", "space_group": "I4/mmm", "property": "magnetic moments under pressure", "method": {"name": "r²SCAN, from cells of slightly less and more volume with the shape and atoms relaxed, at 0 K", "program": "dft", "known_error": "In our tests of r²SCAN on three strongly magnetic metals, the net moment's fall with pressure was within 12% of the measured one in two of them, but three times too small in YFe₂, and in 29 crystals whose d ln m/d ln V was 1 or more, another meta-GGA found no magnetic order in half, and typically differed by a factor of two in the rest."}, "notes": ["The remaining notes are on the crystal's structure and ground state.", "r²SCAN puts the magnetic metals Cr, Fe and Co too low in energy beside many of their compounds, so one that has been made can seem unstable, most of all where that element is among its competing phases.", "r²SCAN can give a metal moments that are too large, or that the real one lacks, and can choose the wrong order."], "values": {"log_moment_slope_with_log_volume": 0.56, "hydrostatic_bulk_modulus_GPa": 173}, "structure": {"cell": {"a": 3.628, "c": 7.035}, "sites": [["Co", "2a", 0, 0, 0], ["Co", "4d", 0, 0.5, 0.25], ["Ga", "2b", 0, 0, 0.5]], "relaxed_in": "r²SCAN", "starting_structure": "a calculated one from the Alexandria database"}, "ground_state": {"method": "r²SCAN", "program": "dft", "energy_above_hull_meV_per_atom": 49, "magnetic_order": "ferromagnetic"}, "notes_on_the_results": {"notes": ["With 2% less and more volume (steps of 0.02 in ln V), and the shape and atoms relaxed, in the same magnetic order, the pressure changes by +3.62 and −3.29 GPa, which is a bulk modulus of 173 GPa. Each 1% of volume changes a by 0.38% and c by 0.23%.", "The integral of the spin density's size, which is 1.38 μB per atom, changes by −1.18% when squeezed and by +1.08% when stretched, so d ln m/d ln V is 0.56. The net moment changes by −0.056 and +0.049 μB per formula unit.", "The remaining notes are on the crystal's structure and ground state.", "Another structure of this formula, one built by analogy with a form of Fe₃Ga, in space group Fm-3m, lies 38 meV per atom below the crystal."]}, "run_times": {"this_property": ["r²SCAN relaxation in a fixed cell, 7 runs (4 atoms, 4,500 k-points, spin-polarised, 1 step): 11 to 16 s each on 16 vCPUs (AMD EPYC), summing to 93 s."]}}